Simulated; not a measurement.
{"fragment": "H2", "formula": "H2", "covered_by": "Al*, 16 in the cell, or 15.8 a nm²", "face": "RhAl(110)", "about": "Part of a network of reactions for the thermal atomic layer deposition of RhAl on itself. The slab was cut from the crystal at rev-vdW-DF2's lattice (a = 2.990 Å), and is 6.4 Å thick, with its lowest 50% of atoms held and Al and Rh outermost. In rev-vdW-DF2 it had the lowest surface energy of 8 endings of 5 low-index faces that aren't polar, each in its smallest cell, at chemical potentials midway between those of the film's equilibria with its two neighbouring solids. In rev-vdW-DF2's tests of this slab with Cl, CO and an adatom, a finer k-mesh than the energies' moved an energy of adsorption by up to 0.04 eV (2.3%), a wider cell (where the site was the same) by 0.009 eV (0.5%), and more held layers by 0.06 eV (3.7%), where the percentages are of those energies' mean size.", "method": "Plane-wave PAW DFT in our DFT code. rev-vdW-DF2 made the structures and vibrations, from starts that learned potentials proposed, and r²SCAN+rVV10, optB88-vdW and RPBE are single points on those structures. optB88-vdW is close kin to rev-vdW-DF2, so their agreement shows little. RPBE has no dispersion, so it binds large fragments too weakly, to the slab and to each other. A star marks what is adsorbed. Energies are electronic, with no zero-point energy unless they say so. PET-MAD ran with D3 dispersion. The slab is Al32Rh32, with its lowest 32 atoms held, in a cell of 1.01 nm² by 25 Å, with a dipole correction. Its k-mesh is 2×2 shifted for structures and 3×3 for energies, which are extrapolated from a Gaussian smearing of 0.2 eV. Each energy had a search for lower electronic states. rev-vdW-DF2's also tested for a magnet, and the other methods have spin only where it found one. In a bond or a structure the slab's atoms are marked (s) and the layer's (l), and z is from the slab's highest atom under the layer alone. Atoms count as bonded within 1.22 times the sum of their covalent radii plus 0.1 Å, and hollows of different stacking aren't told apart. Wavenumbers are with the slab held still, so by the reduced mass the stretch of a bond to one of its atoms is too low, by up to about half where that atom is much the lighter. The layer is held still too, so the stretch of a heavy atom's bond to one of its light atoms can be several times too low. The layer serves as the surface. Its atoms stay near their places in the lowest arrangement found in which all touch the slab, and none of the slab's moves by over about 1.8 Å. Each energy is taken against that layer alone. Whatever the equation names is added to the whole layer. Whether such a layer would form, or last at a process's temperature, isn't tested here.", "the_layer_alone_in_rev-vdW-DF2": {"copies_by_their_bonds": {"Al to 1 Al and 1 Rh": 4, "Al to 1 Al and 2 Rh": 4, "Al to 2 Al and 1 Rh": 4, "Al to 2 Al": 2, "Al to 2 Al and 2 Rh": 2}, "contacts_of_bonding_length_between_copies": {"Al–Al": 48}}, "known_errors": ["Against 9 binding energies of H, O and small molecules on Ru, Rh and Ir, derived from measurements, the mean absolute error was 0.33 eV (29% of the mean size) in rev-vdW-DF2, 0.49 (43%) in r²SCAN+rVV10, 0.33 (29%) in optB88-vdW and 0.29 (25%) in RPBE. In rev-vdW-DF2, all of them were too strong. RPBE's error is mostly that of NH₃ and two alkanes, which it binds too weakly or not at all. In rev-vdW-DF2, 7 differences between them of over 0.2 eV (0.61 on average) were 25% off, and 100% had the right sign. So rev-vdW-DF2 missed our pass mark (0.2 eV and 25%, with differences under 50% off and 85% right in sign). Trends between faces are barely tested. No measured case had a halogen, a precursor or a large ligand, or was on Mo or a compound.", "That check is of clean faces. Among spectators only two values were checked, water's binding among O on Ru and CO's barrier to burning among O on Rh (with 0.44 of a layer, against the measured 0.5), and the mean absolute error was 0.18 eV (20% of the mean size) in rev-vdW-DF2, 0.33 (37%) in r²SCAN+rVV10, 0.18 (21%) in optB88-vdW and 0.27 (30%) in RPBE. These are too few for a pass.", "A lower arrangement may exist. A fragment that is no step's reactant has seldom had such a start.", "Of 161 random states and tops on covered faces, a search twice as long from another seed found one lower by over 0.1 eV for 29 (18%), by 1.12 eV at most, and only a higher one for 25. It found one for 1 of the 2 that had none.", "In 14 random cases with no spin in the narrower cells, VASP's r²SCAN+rVV10 gave the saddles' heights over their two ends within 0.008 eV of this program's on average (1.0% of their mean size), and 0.04 eV at worst."], "search": "The learned potential PET-MAD relaxed 40 starts, and then 16 changes to the lowest. The starts brought the free molecule down onto the layer, so a lower form may lie behind a barrier. Another learned potential relaxed the lowest again, with more starts. DFT relaxed 5 of the proposed structures.", "reaction": "H2(g) → H2*", "its_energy_eV": {"covered": {"rev-vdW-DF2": -0.05, "r²SCAN+rVV10": -0.04, "optB88-vdW": -0.06, "RPBE": 0.02, "range": "0.08 eV, of values near zero (0.02 eV without RPBE)", "signs": "too near zero to tell"}, "clean": {"rev-vdW-DF2": -0.52, "r²SCAN+rVV10": -0.71, "optB88-vdW": -0.41, "RPBE": -0.3}}, "rise_from_the_clean_face_eV": {"rev-vdW-DF2": 0.47, "r²SCAN+rVV10": 0.68, "optB88-vdW": 0.35, "RPBE": 0.32, "range": "0.36 eV, 79% of their mean size (0.33 eV without RPBE)", "signs": "agree"}, "in_rev-vdW-DF2": {"bonded": "no bond to the slab", "bonded_on_the_clean_face": "H to 1 Rh (×2)", "bonds_to_the_slab_Å": "none, and the nearest contact is 3.55 Å", "own_bonds_Å": {"H1–H2": 0.75}, "bader_charge_e": -0.02, "bader_charges_e": {"H1": -0.01, "H2": -0.01}, "work_function_eV": {"the_layer_alone": 4.21, "with_it": 4.22}, "wavenumbers_cm-1": "79i 67 123 124 133 4260", "structure_Å": "H1 0.00 0.00 6.06; H2 -0.31 0.28 5.44"}, "notes": ["H2* is bound differently on the clean face (H to 1 Rh (×2)), so the two faces' values are of unlike states."], "doubts": ["Some of these results are doubtful; see the notes after them."], "notes_on_the_results": {"doubts": ["On PET-MAD 6 of 40 starts of H2* on the clean face broke up, so it may split as it lands. Its state is only the lowest that stayed whole."]}, "run_times": ["a search for a fragment's layers with the learned potential PET-MAD (84 atoms): 952 s on 16 vCPUs (AMD EPYC).", "anneals by molecular dynamics, and relaxations with a learned potential, and not DFT (80 atoms): 127 s on one shared H100.", "relaxations with a learned potential, and not DFT, 2 runs (80 to 82 atoms): 1 to 2 s each on one shared H100.", "rev-vdW-DF2 relaxation of a slab in our DFT code, 9 runs (80 to 82 atoms): 19 to 262 s each on 16 vCPUs (AMD EPYC, Intel Xeon).", "rev-vdW-DF2 single point on a slab in our DFT code, with a search for lower electronic states, 4 runs (80 to 82 atoms): 18 to 218 s each on 16 vCPUs (AMD EPYC).", "a search for a fragment's poses with the learned potential PET-MAD (82 atoms): 108 s on 16 vCPUs (Intel Xeon).", "r²SCAN+rVV10 single point on a slab in our DFT code, with a search for lower electronic states, 2 runs (80 to 82 atoms): 91 to 148 s each on 16 vCPUs (AMD EPYC, Intel Xeon).", "optB88-vdW single point on a slab in our DFT code, with a search for lower electronic states, 2 runs (80 to 82 atoms): 27 to 45 s each on 16 vCPUs (AMD EPYC, Intel Xeon).", "RPBE single point on a slab in our DFT code, with a search for lower electronic states, 2 runs (80 to 82 atoms): 42 to 141 s each on 16 vCPUs (Intel Xeon).", "rev-vdW-DF2 force constants of an adsorbate by finite differences in our DFT code (82 atoms): 154 s on 16 vCPUs (AMD EPYC)."]}